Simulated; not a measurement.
{"material": "Cd(0001) on Si₃N₄(10−10) (β-silicon nitride structure)", "family": "metal films on covalent crystals", "design": {"metal": "Cd(0001)", "substrate": "Si3N4(10-10)"}, "interface": "Cd(0001) on Si₃N₄(10−10) (β-silicon nitride structure)", "metal_structure": "hcp", "model": "A clean film on a clean face, at 0 K. It is strained to a common cell with at least six of its atoms to a layer, and never to a smaller one or a multiple of that, even where the two lattices match, so it usually meets the face at many different sites. The work of adhesion is the work to part them, or twice the metal's surface energy if that is less. The contact angle follows from it by the Young–Dupré equation.", "method": "r²SCAN+rVV10 with PAW at 450 eV, in the DFT code. The learned potential PET-MAD searched for the face's reconstruction and the film's placing, and DFT relaxed the lowest that it found, with the ceramic's lower half held and the film's outer layers rigid. There is no dipole correction. Each material's crystal and surface energy, and an insulator's band edges, were calculated once beforehand, and aren't among this design's timed runs.", "check_against_measurements": {"summary": "This method failed its check. The work of adhesion was compared with published wetting, mostly read at second hand. Nearly all is of liquid drops, whose works were divided by 0.78, the median ratio of the liquids' measured tensions to the calculated surface energies. On 27 pairs, changes were 0.65 J/m² off, where 0.45 was allowed and predicting none gives 0.61, and the values were 0.7 J/m² too high on average, perhaps because the measured faces were oxidised. Changes of metal on one crystal were 0.44 off, against 0.70, and changes of crystal 0.92, against 0.36. The angle was not scored, and the height and the barrier are unchecked. Only six of the listed crystals were compared, and no film of Sb, Bi or a compound.", "properties": {}}, "caution": "Some of these results are doubtful; see the notes after them.", "work_of_adhesion_J_per_m2": 0.92, "work_to_part_J_per_m2": 1.39, "work_to_part_before_sides_relax_J_per_m2": 2.37, "work_to_part_by_PET_MAD_J_per_m2": 0.4, "given_back_as_sides_relax_J_per_m2": {"film": 0.26, "ceramic": 0.72}, "contact_angle_degrees": 0, "metal_surface_energy_J_per_m2": 0.46, "ceramic_surface_energy_mean_of_both_faces_J_per_m2": 2.86, "first_layer_above_highest_ceramic_atom_angstrom": 2.21, "first_layer_to_nearest_ceramic_atom": {"Cd–Si": {"least_angstrom": 2.61, "mean_angstrom": 3.03, "film_atoms": 14, "film_atoms_near_the_least": 7, "near_means_within_angstrom": 0.35}, "Cd–N": {"least_angstrom": 2.13, "mean_angstrom": 2.87, "film_atoms": 14, "film_atoms_near_the_least": 5, "near_means_within_angstrom": 0.35}}, "in_the_top_angstrom_of_a_cell_of_the_bare_face": "3 N and 3 Si", "area_angstrom2": 110.3, "film_principal_strains": [0.0673, -0.0331], "angle_as_laid_between_film_shortest_in_plane_bond_and_face_shortest_repeat_degrees": 9.9, "k_mesh": [4, 2, 1], "electron_barrier_with_HSE06_edges_eV": 3.94, "ceramic_HSE06_gap_on_its_mesh_eV": 5.77, "barrier_range_over_the_middle_atoms_eV": 0.97, "barrier_definition": "The bulk's HSE06 conduction edge, lined up on the electrostatic potential at the slab's middle atoms, less the slab's r²SCAN+rVV10 Fermi level. The range is the span of those atoms' line-ups. That span is between single sites of a thin, relaxed slab, and isn't the mean's error. In 173 test designs the innermost atoms alone moved the mean by at most about 0.25 eV.", "bulk_HSE06_and_r2SCAN_edges_seconds_on_16_CPUs": 40, "structure_relaxed_by_PET_MAD": {"cell_angstrom": [[-7.595, 0.0, 0.0], [0.0, -14.52, 0.0], [0.0, 0.0, 33.766]], "elements": ["Si", "Si", "Si", "Si", "Si", "N", "N", "N", "N", "N", "N", "N", "N", "N", "N", "N", "N", "N", "N", "N", "Si", "Si", "Si", "Si", "Si", "Si", "Si", "Si", "Si", "Si", "N", "N", "N", "N", "N", "N", "N", "N", "N", "N", "Si", "Si", "Si", "Si", "Si", "Si", "Si", "Si", "Si", "Si", "N", "N", "N", "N", "N", "N", "N", "N", "N", "N", "N", "N", "N", "N", "N", "Si", "Si", "Si", "Si", "Si", "Si", "Si", "Si", "Si", "Si", "N", "N", "N", "N", "N", "N", "N", "N", "N", "N", "N", "N", "N", "N", "N", "Si", "Si", "Si", "Si", "Si", "Si", "Si", "Si", "Si", "Si", "N", "N", "N", "N", "N", "N", "N", "N", "N", "N", "Si", "Si", "Si", "Si", "Si", "Si", "Si", "Si", "Si", "Si", "N", "N", "N", "N", "N", "N", "N", "N", "N", "N", "N", "N", "N", "N", "N", "Si", "Si", "Si", "Si", "Si", "Cd", "Cd", "Cd", "Cd", "Cd", "Cd", "Cd", "Cd", "Cd", "Cd", "Cd", "Cd", "Cd", "Cd", "Cd", "Cd", "Cd", "Cd", "Cd", "Cd", "Cd", "Cd", "Cd", "Cd", "Cd", "Cd", "Cd", "Cd", "Cd", "Cd", "Cd", "Cd", "Cd", "Cd", "Cd", "Cd", "Cd", "Cd", "Cd", "Cd", "Cd", "Cd", "Cd", "Cd", "Cd", "Cd", "Cd", "Cd", "Cd", "Cd", "Cd", "Cd", "Cd", "Cd", "Cd", "Cd"], "positions_angstrom": [[-6.897, -10.89, 6.013], [-6.897, -7.986, 6.013], [-6.897, -5.082, 6.013], [-6.897, -2.178, 6.013], [-6.897, -13.794, 6.013], [-3.353, -9.439, 5.623], [-3.353, -6.535, 5.623], [-3.353, -3.631, 5.623], [-3.353, -0.727, 5.623], [-3.353, -12.343, 5.623], [-6.223, -9.438, 5.5], [-6.223, -6.534, 5.5], [-6.223, -3.63, 5.5], [-6.223, -0.726, 5.5], [-6.223, -12.342, 5.5], [-0.947, -10.89, 6.26], [-0.947, -7.986, 6.26], [-0.947, -5.082, 6.26], [-0.947, -2.178, 6.26], [-0.947, -13.794, 6.26], [-1.952, -9.438, 6.452], [-1.952, -6.534, 6.452], [-1.952, -3.63, 6.452], [-1.952, -0.726, 6.452], [-1.952, -12.342, 6.452], [-4.714, -9.438, 6.474], [-4.714, -6.534, 6.474], [-4.714, -3.63, 6.474], [-4.714, -0.726, 6.474], [-4.714, -12.342, 6.474], [-5.263, -10.89, 7.446], [-5.263, -7.986, 7.446], [-5.263, -5.082, 7.446], [-5.263, -2.178, 7.446], [-5.263, -13.794, 7.446], [-2.349, -9.438, 8.165], [-2.349, -6.534, 8.165], [-2.349, -3.63, 8.165], [-2.349, -0.726, 8.165], [-2.349, -12.342, 8.165], [-2.426, -10.89, 9.063], [-2.426, -7.986, 9.063], [-2.426, -5.082, 9.063], [-2.426, -2.178, 9.063], [-2.426, -13.794, 9.063], [-5.419, -10.89, 9.233], [-5.419, -7.986, 9.233], [-5.419, -5.082, 9.233], [-5.419, -2.178, 9.233], [-5.419, -13.794, 9.233], [-6.279, -9.438, 9.655], [-6.279, -6.534, 9.655], [-6.279, -3.63, 9.655], [-6.279, -0.726, 9.655], [-6.279, -12.342, 9.655], [-1.037, -10.89, 10.09], [-1.037, -7.986, 10.09], [-1.037, -5.082, 10.09], [-1.037, -2.178, 10.09], [-1.037, -13.794, 10.09], [-3.875, -10.89, 10.01], [-3.875, -7.986, 10.01], [-3.875, -5.082, 10.01], [-3.875, -2.178, 10.01], [-3.875, -13.794, 10.01], [-0.212, -9.438, 10.495], [-0.212, -6.534, 10.495], [-0.212, -3.63, 10.495], [-0.212, -0.726, 10.495], [-0.212, -12.342, 10.495], [-3.657, -10.89, 11.714], [-3.657, -7.986, 11.716], [-3.654, -5.082, 11.715], [-3.654, -2.18, 11.714], [-3.653, -13.796, 11.714], [-7.565, -9.433, 12.228], [-7.568, -6.531, 12.229], [-7.57, -3.629, 12.228], [-7.568, -0.726, 12.229], [-7.564, -12.338, 12.228], [-2.836, -9.436, 12.174], [-2.836, -6.534, 12.18], [-2.834, -3.631, 12.184], [-2.834, -0.731, 12.173], [-2.835, -12.34, 12.166], [-5.167, -10.889, 12.601], [-5.168, -7.989, 12.601], [-5.17, -5.085, 12.588], [-5.17, -2.179, 12.584], [-5.166, -13.792, 12.592], [-6.032, -9.441, 12.989], [-6.031, -6.536, 12.981], [-6.03, -3.631, 12.972], [-6.028, -0.725, 12.976], [-6.03, -12.343, 12.988], [-1.423, -9.438, 13.146], [-1.423, -6.534, 13.155], [-1.421, -3.63, 13.162], [-1.425, -0.728, 13.156], [-1.426, -12.347, 13.145], [-1.462, -10.89, 14.077], [-1.458, -7.987, 14.09], [-1.455, -5.084, 14.1], [-1.448, -2.179, 14.105], [-1.481, -13.794, 14.076], [-6.24, -9.443, 14.81], [-6.228, -6.535, 14.798], [-6.223, -3.633, 14.78], [-6.205, -0.726, 14.787], [-6.22, -12.344, 14.806], [-6.826, -10.902, 15.751], [-6.811, -7.983, 15.736], [-6.782, -5.074, 15.721], [-6.772, -2.179, 15.706], [-6.806, -13.804, 15.753], [-2.018, -10.895, 15.716], [-2.002, -7.996, 15.738], [-1.971, -5.088, 15.759], [-1.955, -2.167, 15.772], [-1.972, -13.787, 15.748], [-3.008, -9.44, 15.922], [-2.976, -6.536, 15.954], [-2.944, -3.628, 15.98], [-2.96, -0.726, 15.957], [-3.0, -12.342, 15.924], [-5.318, -10.897, 16.736], [-5.307, -7.985, 16.729], [-5.281, -5.077, 16.717], [-5.274, -2.179, 16.706], [-5.288, -13.804, 16.722], [-0.623, -10.891, 16.623], [-0.594, -7.999, 16.63], [-0.551, -5.088, 16.634], [-0.526, -2.17, 16.638], [-0.576, -13.777, 16.625], [-4.673, -9.446, 16.161], [-4.641, -6.539, 16.172], [-4.608, -3.63, 16.181], [-4.627, -0.723, 16.145], [-4.665, -12.345, 16.146], [-8.279, -8.168, 18.987], [-5.845, -7.003, 20.061], [-10.595, -6.2, 19.969], [-8.638, -11.322, 18.941], [-6.173, -10.14, 20.031], [-10.866, -9.249, 19.921], [-9.62, -14.399, 19.95], [-6.806, -13.372, 19.93], [-11.512, -12.188, 19.983], [-10.256, -17.607, 20.013], [-7.709, -16.432, 18.99], [-4.874, -15.538, 20.038], [-8.07, -19.57, 18.998], [-5.578, -18.475, 20.088], [-9.527, -9.517, 22.688], [-6.858, -8.459, 22.688], [-11.717, -7.448, 22.693], [-10.072, -12.608, 22.716], [-7.391, -11.56, 22.655], [-4.654, -10.535, 22.735], [-10.646, -15.734, 22.744], [-7.93, -14.702, 22.67], [-5.214, -13.639, 22.694], [-11.186, -18.868, 22.722], [-8.469, -17.804, 22.587], [-5.788, -16.766, 22.784], [-9.001, -6.409, 22.668], [-6.331, -19.874, 22.785], [-8.433, -8.216, 25.481], [-5.721, -7.179, 25.481], [-10.603, -6.142, 25.481], [-8.976, -11.327, 25.481], [-6.263, -10.29, 25.481], [-11.146, -9.253, 25.481], [-9.518, -14.439, 25.481], [-6.806, -13.402, 25.481], [-11.688, -12.364, 25.481], [-10.061, -17.55, 25.481], [-7.348, -16.513, 25.481], [-4.636, -15.476, 25.481], [-7.891, -19.624, 25.481], [-5.178, -18.587, 25.481], [-9.518, -9.599, 28.266], [-6.806, -8.562, 28.266], [-11.688, -7.524, 28.266], [-10.061, -12.71, 28.266], [-7.348, -11.673, 28.266], [-4.636, -10.636, 28.266], [-10.603, -15.822, 28.266], [-7.891, -14.784, 28.266], [-5.178, -13.747, 28.266], [-11.146, -18.933, 28.266], [-8.433, -17.896, 28.266], [-5.721, -16.859, 28.266], [-8.976, -6.487, 28.266], [-6.263, -19.97, 28.266]]}, "structure_relaxed_by_DFT": {"cell_angstrom": [[-7.595, 0.0, 0.0], [0.0, -14.52, 0.0], [0.0, 0.0, 33.766]], "elements": ["Si", "Si", "Si", "Si", "Si", "N", "N", "N", "N", "N", "N", "N", "N", "N", "N", "N", "N", "N", "N", "N", "Si", "Si", "Si", "Si", "Si", "Si", "Si", "Si", "Si", "Si", "N", "N", "N", "N", "N", "N", "N", "N", "N", "N", "Si", "Si", "Si", "Si", "Si", "Si", "Si", "Si", "Si", "Si", "N", "N", "N", "N", "N", "N", "N", "N", "N", "N", "N", "N", "N", "N", "N", "Si", "Si", "Si", "Si", "Si", "Si", "Si", "Si", "Si", "Si", "N", "N", "N", "N", "N", "N", "N", "N", "N", "N", "N", "N", "N", "N", "N", "Si", "Si", "Si", "Si", "Si", "Si", "Si", "Si", "Si", "Si", "N", "N", "N", "N", "N", "N", "N", "N", "N", "N", "Si", "Si", "Si", "Si", "Si", "Si", "Si", "Si", "Si", "Si", "N", "N", "N", "N", "N", "N", "N", "N", "N", "N", "N", "N", "N", "N", "N", "Si", "Si", "Si", "Si", "Si", "Cd", "Cd", "Cd", "Cd", "Cd", "Cd", "Cd", "Cd", "Cd", "Cd", "Cd", "Cd", "Cd", "Cd", "Cd", "Cd", "Cd", "Cd", "Cd", "Cd", "Cd", "Cd", "Cd", "Cd", "Cd", "Cd", "Cd", "Cd", "Cd", "Cd", "Cd", "Cd", "Cd", "Cd", "Cd", "Cd", "Cd", "Cd", "Cd", "Cd", "Cd", "Cd", "Cd", "Cd", "Cd", "Cd", "Cd", "Cd", "Cd", "Cd", "Cd", "Cd", "Cd", "Cd", "Cd", "Cd"], "positions_angstrom": [[-6.897, -10.89, 6.013], [-6.897, -7.986, 6.013], [-6.897, -5.082, 6.013], [-6.897, -2.178, 6.013], [-6.897, -13.794, 6.013], [-3.353, -9.439, 5.623], [-3.353, -6.535, 5.623], [-3.353, -3.631, 5.623], [-3.353, -0.727, 5.623], [-3.353, -12.343, 5.623], [-6.223, -9.438, 5.5], [-6.223, -6.534, 5.5], [-6.223, -3.63, 5.5], [-6.223, -0.726, 5.5], [-6.223, -12.342, 5.5], [-0.947, -10.89, 6.26], [-0.947, -7.986, 6.26], [-0.947, -5.082, 6.26], [-0.947, -2.178, 6.26], [-0.947, -13.794, 6.26], [-1.952, -9.438, 6.452], [-1.952, -6.534, 6.452], [-1.952, -3.63, 6.452], [-1.952, -0.726, 6.452], [-1.952, -12.342, 6.452], [-4.714, -9.438, 6.474], [-4.714, -6.534, 6.474], [-4.714, -3.63, 6.474], [-4.714, -0.726, 6.474], [-4.714, -12.342, 6.474], [-5.263, -10.89, 7.446], [-5.263, -7.986, 7.446], [-5.263, -5.082, 7.446], [-5.263, -2.178, 7.446], [-5.263, -13.794, 7.446], [-2.349, -9.438, 8.165], [-2.349, -6.534, 8.165], [-2.349, -3.63, 8.165], [-2.349, -0.726, 8.165], [-2.349, -12.342, 8.165], [-2.426, -10.89, 9.063], [-2.426, -7.986, 9.063], [-2.426, -5.082, 9.063], [-2.426, -2.178, 9.063], [-2.426, -13.794, 9.063], [-5.419, -10.89, 9.233], [-5.419, -7.986, 9.233], [-5.419, -5.082, 9.233], [-5.419, -2.178, 9.233], [-5.419, -13.794, 9.233], [-6.279, -9.438, 9.655], [-6.279, -6.534, 9.655], [-6.279, -3.63, 9.655], [-6.279, -0.726, 9.655], [-6.279, -12.342, 9.655], [-1.037, -10.89, 10.09], [-1.037, -7.986, 10.09], [-1.037, -5.082, 10.09], [-1.037, -2.178, 10.09], [-1.037, -13.794, 10.09], [-3.875, -10.89, 10.01], [-3.875, -7.986, 10.01], [-3.875, -5.082, 10.01], [-3.875, -2.178, 10.01], [-3.875, -13.794, 10.01], [-0.212, -9.438, 10.495], [-0.212, -6.534, 10.495], [-0.212, -3.63, 10.495], [-0.212, -0.726, 10.495], [-0.212, -12.342, 10.495], [-3.64, -10.888, 11.729], [-3.64, -7.983, 11.728], [-3.642, -5.076, 11.729], [-3.641, -2.172, 11.73], [-3.64, -13.79, 11.73], [-7.601, -9.437, 12.214], [-7.597, -6.53, 12.213], [-7.6, -3.624, 12.216], [-7.604, -0.72, 12.218], [-7.604, -12.341, 12.216], [-2.817, -9.438, 12.195], [-2.817, -6.528, 12.189], [-2.816, -3.623, 12.196], [-2.816, -0.72, 12.202], [-2.816, -12.339, 12.203], [-5.212, -10.884, 12.42], [-5.21, -7.978, 12.426], [-5.209, -5.076, 12.431], [-5.212, -2.174, 12.427], [-5.213, -13.79, 12.422], [-6.024, -9.43, 12.908], [-6.023, -6.528, 12.918], [-6.025, -3.626, 12.917], [-6.026, -0.722, 12.909], [-6.026, -12.336, 12.904], [-1.416, -9.439, 13.227], [-1.416, -6.527, 13.218], [-1.416, -3.621, 13.229], [-1.416, -0.717, 13.239], [-1.414, -12.338, 13.24], [-1.464, -10.887, 14.188], [-1.479, -7.98, 14.156], [-1.474, -5.077, 14.167], [-1.471, -2.171, 14.184], [-1.471, -13.787, 14.197], [-6.152, -9.426, 14.621], [-6.156, -6.527, 14.635], [-6.158, -3.626, 14.633], [-6.152, -0.721, 14.624], [-6.15, -12.332, 14.617], [-6.259, -10.879, 15.573], [-6.282, -7.982, 15.592], [-6.285, -5.075, 15.6], [-6.265, -2.171, 15.59], [-6.256, -13.785, 15.576], [-1.55, -10.869, 15.94], [-1.592, -7.981, 15.892], [-1.571, -5.083, 15.909], [-1.544, -2.174, 15.931], [-1.535, -13.778, 15.95], [-2.442, -9.427, 16.371], [-2.467, -6.53, 16.358], [-2.434, -3.626, 16.38], [-2.404, -0.717, 16.423], [-2.409, -12.325, 16.439], [-4.822, -10.88, 16.603], [-4.855, -7.988, 16.631], [-4.835, -5.072, 16.617], [-4.805, -2.168, 16.592], [-4.792, -13.785, 16.565], [-0.0, -10.86, 16.579], [-0.058, -7.978, 16.55], [-0.042, -5.087, 16.577], [-0.009, -2.174, 16.585], [0.01, -13.773, 16.583], [-4.004, -9.43, 17.084], [-4.035, -6.534, 17.05], [-4.009, -3.625, 17.048], [-4.005, -0.715, 17.037], [-4.012, -12.33, 17.05], [-7.689, -8.075, 18.68], [-5.296, -6.76, 19.659], [-10.078, -6.54, 19.517], [-9.617, -12.018, 19.551], [-7.118, -10.865, 18.689], [-11.332, -9.469, 19.684], [-9.8, -15.067, 19.458], [-7.292, -13.782, 18.746], [-12.426, -12.459, 19.684], [-10.0, -18.042, 19.473], [-7.466, -16.728, 18.762], [-5.015, -15.447, 19.7], [-7.623, -19.663, 18.757], [-5.221, -18.372, 19.693], [-9.423, -9.734, 22.066], [-6.727, -9.009, 21.159], [-11.746, -7.751, 22.238], [-10.146, -12.973, 22.302], [-7.422, -11.852, 21.984], [-4.638, -10.81, 22.294], [-10.721, -16.085, 22.181], [-8.015, -14.968, 22.007], [-5.33, -13.921, 22.264], [-11.173, -19.206, 22.155], [-8.509, -18.098, 22.087], [-5.872, -17.0, 22.256], [-8.894, -6.791, 22.207], [-6.332, -20.091, 22.204], [-8.484, -8.473, 24.867], [-5.772, -7.435, 24.867], [-10.654, -6.398, 24.867], [-9.027, -11.584, 24.867], [-6.314, -10.547, 24.867], [-11.197, -9.51, 24.867], [-9.57, -14.696, 24.867], [-6.857, -13.658, 24.867], [-11.74, -12.621, 24.867], [-10.112, -17.807, 24.867], [-7.4, -16.77, 24.867], [-4.687, -15.733, 24.867], [-7.942, -19.881, 24.867], [-5.23, -18.844, 24.867], [-9.57, -9.855, 27.652], [-6.857, -8.818, 27.652], [-11.74, -7.781, 27.652], [-10.112, -12.967, 27.652], [-7.4, -11.93, 27.652], [-4.687, -10.893, 27.652], [-10.654, -16.078, 27.652], [-7.942, -15.041, 27.652], [-5.229, -14.004, 27.652], [-11.197, -19.19, 27.652], [-8.484, -18.153, 27.652], [-5.772, -17.116, 27.652], [-9.027, -6.744, 27.652], [-6.314, -20.227, 27.652]]}, "work_of_adhesion_is_capped": "The calculated work to part is larger than the metal's own work of cohesion, so the work of adhesion is the latter. The work to part is the interface's, and a margin of under about 0.1 J/m² doesn't settle which would break first.", "notes_on_the_results": {"warnings": ["The first layer's atoms have moved sideways against one another by 0.6 Å in rms, so that layer has turned or rearranged under the rest of the film, and the results are for that structure. In PET-MAD this placing takes 0.40 J/m² to part, against a median of 0.40 for all 16.", "The ceramic's top, from which the height is taken, is at its highest Si, and 0.38 Å above the bare face's. Of the atoms in its outer 1 Å, 8 of 14 Si have risen by 0.10 to 0.95 Å, 5 of 15 N have risen by 0.22 to 0.42 Å, 4 of 14 Si have sunk by 0.12 to 0.16 Å and 2 of 15 N have sunk by 0.11 to 0.14 Å. The rest have kept their heights within 0.1 Å."]}, "run_times": ["search of a film's placings with PET-MAD (196 atoms): 164 s on 16 vCPUs (AMD EPYC).", "r²SCAN+rVV10 relaxation of a slab, 7 runs (56 to 196 atoms): 148 to 4,860 s each on 16 vCPUs (Intel Xeon).", "r²SCAN+rVV10 levels of a slab (196 atoms): 463 s on 16 vCPUs (Intel Xeon)."]}